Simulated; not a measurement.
{"material": "amorphous SiO₂/largely crystalline HfO₂ with an oxide layer of 75% Al and 25% Zr", "family": "dipole layers between amorphous silica and largely crystalline hafnia", "design": {"dopant": "Al", "codopant": "Zr", "share": 25}, "added_cations_1e14_per_cm2": {"Al": 5.44, "Zr": 1.81}, "method": "Learned potentials made this structure. NEP89 quenched the two films, and PET-MAD relaxed them, and then, with every mass set to 25 u, melted the middle of the stack at 5000 K, held it at 3200 K for 4.5 ps, cooled it to 1400 K in 9 ps and then to 100 K, and relaxed it. r²SCAN at 500 eV (PAW, Γ point, dipole correction) then relaxed it for up to 12 steps, towards 0.12 eV/Å. Atoms tagged 0 stayed where the potentials put them, and those tagged 2 moved as one body. The undoped stacks' and crystalline oxides' values were calculated beforehand in the DFT code, with the same PAW files. A threshold shift is the vacuum step of a blank, which is the same stack with a layer of HfO₂, less this stack's.", "check_against_measurements": "This method missed its check: for six elements, differences between mean shifts were 0.32 V off, where 0.25 was allowed and predicting no change gives 0.44. That supports a large change's direction, and not its size. The other quantities are unchecked. Measured with Al alone, in other stacks: +40 mV for each 10¹⁴/cm² (Suarez-Segovia et al., IEEE Electron Device Letters), and +0.12 V for 0.56 nm of its oxide (Zheng et al., IEEE Transactions on Electron Devices, 2022). No measured shift was compared for Zr.", "limits": "There is no silicon channel, gate metal or fixed charge, and the layer was put at the interface by hand. The potentials have no explicit long-range electrostatics. PET-MAD's energies favour large dipoles more than r²SCAN's do, so it probably exaggerates differences between layers. The slab's free faces can set its gap. The melt's height is fixed by an assumed volume for each oxide, which the added thickness mostly repeats.", "note": "This is one small glass. Its step scatters from glass to glass by 0.6 to 1.2 V, depending on the layer, so only the mean of many is a prediction. A state's shares are as the DFT code divides it among the atoms, and another division would give other shares.", "zero_of_the_shifts": "The blank only adds HfO₂ to HfO₂, which should shift nothing, yet its vacuum step lies 0.26 ± 0.05 V from that of the stack with no layer, for an unknown cause. So the zero of these shifts is unsure by about that much, and those from the blank were mostly more negative than the measured ones.", "threshold_shift_of_all_cells_V": {"mean": 0.137, "standard_error": 0.077, "cells": 126, "mean_from_the_stack_with_no_layer": 0.397}, "r2SCAN": {"vacuum_step_hafnia_less_silica_eV": -3.519, "slab_gap_eV": 2.081, "highest_filled_state_shares": {"O": 0.94, "Si": 0.06, "Hf": 0.0, "Al": 0.0, "Zr": 0.0}, "lowest_empty_state_shares": {"O": 0.4, "Si": 0.0, "Hf": 0.53, "Al": 0.0, "Zr": 0.07}, "threshold_shift_V": 2.374, "largest_force_left_eV_per_angstrom": 0.632, "dopants": {"Al": {"effective_coordination_number": 3.99, "oxygen_bond_angstrom": 1.775, "share_of_its_oxygens_on_Si": 0.5, "share_of_its_oxygens_on_Hf": 0.5}, "Zr": {"effective_coordination_number": 5.84, "oxygen_bond_angstrom": 2.119, "share_of_its_oxygens_on_Si": 0.27, "share_of_its_oxygens_on_Hf": 0.64}}, "Si_O_Si_bridges": 36, "oxygens_on_one_Si": 23, "O_O_bonds": 0}, "structure_from_the_learned_potentials": {"cell_angstrom": [10.5, 10.5, 28.0], "elements": "O O O O O O O O O Si O O Si Si O Si Si Si O O O O O O O Si O O O O O Si O O O O O O O O O O Si Si Si O Si O O O Si O O O Si Si O O Si Si Si O Si O Si Si O O Si O Si Si O Hf O O Hf Hf Hf O O Hf Hf O O O O Hf O O O O Hf Hf Hf Hf Hf O O O O Hf Hf O O O Hf O Hf O O O Hf Hf O O Hf O O Hf O Hf O O O Hf Hf O O O O O O Hf O O O O O O O O O O Al Zr O Al Al Al O O O Al O O O O Al O O O O Zr O", "tags": "011011101101010001010010001001110010000111001101111111010001000001001111211122121221111211221111112221122222122211212222221212211111221222121111111111111111111111111", "positions_angstrom": [[2.528, 2.356, 7.576], [0.729, 4.255, 14.129], [9.145, 0.936, 9.885], [9.384, 2.866, 5.304], [3.557, 2.82, 12.904], [8.897, 9.777, 13.321], [9.804, 3.132, 16.732], [5.701, 1.542, 7.962], [4.62, 1.96, 10.513], [3.195, 7.517, 9.339], [9.777, 0.232, 5.573], [10.198, 5.701, 11.906], [1.121, 2.605, 8.35], [10.419, 4.139, 17.92], [4.651, 5.591, 5.034], [5.046, 5.304, 8.188], [5.757, 1.38, 6.349], [9.652, 9.918, 9.622], [10.267, 6.33, 7.389], [9.327, 3.349, 11.018], [6.161, 8.542, 7.691], [0.676, 4.146, 8.194], [4.981, 0.752, 13.03], [8.3, 8.687, 6.022], [2.06, 7.514, 8.174], [2.782, 2.344, 5.958], [2.772, 7.237, 10.875], [6.246, 7.569, 5.248], [6.214, 5.723, 7.156], [8.139, 1.402, 12.262], [0.669, 9.815, 10.095], [9.038, 4.961, 11.075], [2.756, 3.814, 5.27], [6.211, 10.37, 5.874], [7.072, 2.389, 10.048], [10.495, 1.789, 7.509], [9.468, 9.701, 8.028], [2.093, 6.323, 5.865], [4.251, 1.66, 5.736], [3.784, 9.333, 6.574], [1.294, 2.113, 9.853], [3.966, 8.981, 9.277], [6.706, 8.83, 6.194], [8.045, 3.649, 5.89], [3.736, 7.001, 12.167], [2.808, 0.49, 11.656], [3.29, 5.213, 5.852], [9.121, 5.793, 14.696], [1.96, 2.334, 15.665], [4.481, 6.553, 9.039], [3.939, 1.544, 11.928], [5.431, 4.02, 9.056], [2.912, 6.011, 13.219], [8.73, 8.987, 10.67], [1.117, 7.121, 6.903], [8.427, 2.043, 10.78], [1.428, 1.684, 5.309], [7.371, 4.934, 5.062], [9.78, 4.975, 8.155], [9.407, 0.902, 13.141], [6.162, 5.963, 5.551], [6.855, 2.518, 5.913], [9.676, 9.382, 6.457], [8.59, 4.231, 7.33], [10.389, 1.69, 5.877], [4.622, 9.074, 7.817], [3.717, 4.89, 7.382], [0.492, 8.458, 6.212], [7.986, 8.944, 12.099], [9.138, 5.454, 9.539], [5.645, 2.451, 9.351], [5.547, 8.424, 16.032], [3.57, 9.053, 22.966], [2.652, 3.895, 14.353], [4.641, 3.65, 15.225], [9.485, 1.746, 14.56], [1.821, 2.652, 22.536], [1.821, 7.901, 22.534], [0.173, 1.099, 16.131], [7.072, 6.612, 22.902], [7.29, 4.643, 16.438], [3.57, 5.237, 21.436], [5.321, 7.9, 22.534], [6.455, 9.334, 11.972], [5.911, 5.905, 14.202], [4.439, 0.884, 15.988], [10.389, 9.793, 15.435], [0.074, 10.487, 21.435], [6.241, 7.031, 16.508], [10.167, 3.167, 19.193], [0.068, 3.803, 22.96], [5.32, 9.367, 21.146], [2.563, 7.372, 14.806], [5.188, 3.973, 18.846], [2.849, 5.909, 17.695], [8.779, 9.211, 18.503], [8.643, 3.876, 15.108], [6.828, 5.194, 19.254], [0.072, 6.613, 22.902], [3.572, 1.363, 22.908], [1.821, 4.116, 21.144], [9.314, 8.204, 14.804], [5.231, 8.417, 19.24], [8.823, 9.371, 21.142], [1.823, 1.39, 20.954], [8.824, 6.642, 20.948], [8.821, 2.65, 22.529], [0.072, 9.054, 22.96], [8.597, 1.97, 18.974], [7.068, 3.801, 22.955], [5.318, 1.388, 20.948], [7.072, 1.361, 22.899], [7.71, 6.226, 17.766], [2.033, 9.106, 18.425], [5.321, 6.639, 20.951], [8.772, 8.064, 16.823], [5.319, 2.651, 22.529], [8.82, 4.12, 21.141], [8.826, 1.391, 20.946], [0.07, 5.236, 21.434], [1.823, 6.638, 20.951], [7.071, 10.485, 21.433], [0.151, 9.288, 19.186], [3.571, 3.804, 22.962], [1.446, 4.525, 17.78], [7.07, 5.236, 21.434], [3.571, 10.486, 21.44], [9.332, 0.613, 17.681], [1.727, 7.647, 17.065], [6.776, 2.583, 18.642], [2.785, 5.597, 15.652], [3.577, 7.539, 18.771], [1.824, 9.365, 21.142], [8.822, 7.903, 22.53], [7.317, 0.079, 19.22], [3.571, 6.612, 22.906], [0.071, 1.362, 22.906], [5.318, 4.118, 21.14], [3.561, 4.946, 19.41], [7.071, 9.052, 22.959], [5.735, 9.348, 17.413], [9.524, 5.474, 18.017], [7.265, 7.885, 19.017], [0.572, 7.384, 14.197], [0.026, 5.741, 13.561], [5.77, 0.959, 17.618], [7.599, 5.195, 11.724], [1.255, 0.738, 10.928], [6.675, 6.25, 12.712], [5.671, 5.158, 15.704], [4.756, 5.145, 17.286], [6.886, 1.534, 16.151], [7.155, 3.245, 14.054], [5.23, 9.463, 13.185], [8.031, 7.578, 13.037], [1.854, 0.35, 17.338], [3.747, 8.368, 13.188], [4.18, 2.305, 18.062], [3.073, 1.586, 16.822], [0.285, 0.978, 12.401], [5.24, 6.711, 11.794], [6.095, 9.168, 14.724], [3.806, 9.986, 19.256], [5.664, 2.054, 14.589], [3.961, 8.209, 15.917]]}, "structure_after_r2SCAN": {"cell_angstrom": [10.5, 10.5, 28.0], "elements": "O O O O O O O O O Si O O Si Si O Si Si Si O O O O O O O Si O O O O O Si O O O O O O O O O O Si Si Si O Si O O O Si O O O Si Si O O Si Si Si O Si O Si Si O O Si O Si Si O Hf O O Hf Hf Hf O O Hf Hf O O O O Hf O O O O Hf Hf Hf Hf Hf O O O O Hf Hf O O O Hf O Hf O O O Hf Hf O O Hf O O Hf O Hf O O O Hf Hf O O O O O O Hf O O O O O O O O O O Al Zr O Al Al Al O O O Al O O O O Al O O O O Zr O", "tags": "011011101101010001010010001001110010000111001101111111010001000001001111211122121221111211221111112221122222122211212222221212211111221222121111111111111111111111111", "positions_angstrom": [[2.528, 2.356, 7.576], [0.695, 4.226, 14.175], [9.163, 0.874, 9.936], [9.384, 2.866, 5.304], [3.283, 2.887, 12.596], [8.903, 9.756, 13.261], [10.029, 3.123, 16.613], [5.701, 1.542, 7.962], [4.632, 1.947, 10.425], [3.215, 7.538, 9.295], [9.777, 0.232, 5.573], [10.318, 5.643, 11.863], [1.121, 2.605, 8.35], [10.783, 4.181, 17.731], [4.651, 5.591, 5.034], [5.046, 5.304, 8.188], [5.757, 1.38, 6.349], [9.704, 9.88, 9.603], [10.267, 6.33, 7.389], [9.428, 3.298, 10.983], [6.161, 8.542, 7.691], [0.676, 4.146, 8.194], [4.956, 0.886, 12.927], [8.3, 8.687, 6.022], [2.06, 7.514, 8.174], [2.782, 2.344, 5.958], [2.782, 7.253, 10.822], [6.246, 7.569, 5.248], [6.214, 5.723, 7.156], [8.173, 1.452, 12.3], [0.73, 9.777, 10.036], [9.137, 4.908, 11.065], [2.756, 3.814, 5.27], [6.211, 10.37, 5.874], [7.11, 2.399, 10.044], [10.495, 1.789, 7.509], [9.468, 9.701, 8.028], [2.093, 6.323, 5.865], [4.251, 1.66, 5.736], [3.774, 9.355, 6.597], [1.326, 2.101, 9.848], [3.997, 8.996, 9.274], [6.706, 8.83, 6.194], [8.045, 3.649, 5.89], [3.812, 6.983, 12.038], [2.885, 0.405, 11.584], [3.29, 5.213, 5.852], [9.284, 5.878, 14.642], [2.159, 2.312, 15.494], [4.492, 6.559, 9.032], [3.891, 1.602, 11.812], [5.447, 4.041, 9.08], [2.973, 6.008, 13.078], [8.806, 8.916, 10.635], [1.117, 7.121, 6.903], [8.463, 2.03, 10.768], [1.428, 1.684, 5.309], [7.371, 4.934, 5.062], [9.78, 4.975, 8.155], [9.476, 0.851, 13.078], [6.162, 5.963, 5.551], [6.855, 2.518, 5.913], [9.676, 9.382, 6.457], [8.59, 4.231, 7.33], [10.389, 1.69, 5.877], [4.646, 9.138, 7.813], [3.717, 4.89, 7.382], [0.492, 8.458, 6.212], [7.99, 8.934, 12.016], [9.14, 5.44, 9.548], [5.687, 2.466, 9.319], [5.924, 8.557, 15.74], [3.986, 9.119, 22.662], [2.722, 3.856, 14.2], [4.725, 3.219, 15.001], [9.602, 1.714, 14.486], [2.238, 2.718, 22.232], [2.238, 7.967, 22.23], [0.458, 1.004, 15.923], [7.489, 6.678, 22.598], [7.601, 4.58, 16.329], [3.987, 5.303, 21.132], [5.738, 7.966, 22.23], [6.493, 9.419, 11.804], [5.969, 5.69, 14.07], [4.644, 0.772, 16.064], [10.645, 9.778, 15.162], [0.491, 10.554, 21.131], [7.107, 7.458, 15.877], [10.534, 3.168, 18.977], [0.485, 3.869, 22.656], [5.736, 9.434, 20.842], [2.78, 7.396, 14.679], [5.669, 4.12, 18.474], [3.299, 5.967, 17.394], [9.182, 9.198, 18.392], [8.987, 3.844, 14.941], [7.231, 5.327, 18.954], [0.488, 6.68, 22.598], [3.989, 1.429, 22.604], [2.238, 4.183, 20.84], [9.466, 8.161, 14.695], [5.645, 8.407, 18.994], [9.24, 9.438, 20.838], [2.24, 1.456, 20.65], [9.241, 6.708, 20.644], [9.238, 2.716, 22.225], [0.488, 9.121, 22.656], [8.931, 2.022, 18.574], [7.485, 3.867, 22.651], [5.734, 1.455, 20.644], [7.489, 1.428, 22.595], [8.092, 6.304, 17.323], [2.427, 9.168, 18.21], [5.738, 6.706, 20.647], [9.397, 8.073, 16.769], [5.736, 2.717, 22.225], [9.237, 4.186, 20.837], [9.243, 1.458, 20.642], [0.487, 5.302, 21.13], [2.24, 6.705, 20.647], [7.488, 10.551, 21.129], [0.579, 9.303, 19.006], [3.988, 3.87, 22.658], [1.81, 4.613, 17.614], [7.487, 5.303, 21.13], [3.988, 10.552, 21.136], [9.725, 0.537, 17.51], [2.134, 7.756, 16.786], [7.076, 2.61, 18.587], [2.939, 5.56, 15.442], [3.93, 7.63, 18.533], [2.24, 9.431, 20.838], [9.239, 7.97, 22.226], [7.657, 0.09, 19.01], [3.987, 6.678, 22.602], [0.488, 1.428, 22.602], [5.735, 4.184, 20.836], [4.054, 5.08, 19.093], [7.488, 9.119, 22.655], [5.997, 9.341, 17.206], [9.878, 5.508, 17.778], [7.602, 7.882, 18.725], [0.747, 7.394, 14.09], [0.212, 5.774, 13.49], [5.878, 0.927, 17.802], [7.726, 5.077, 11.795], [1.324, 0.692, 10.857], [6.732, 6.194, 12.63], [6.027, 4.493, 15.24], [5.206, 5.191, 16.824], [7.147, 1.297, 16.32], [7.172, 3.23, 14.356], [5.2, 9.598, 12.921], [8.001, 7.573, 12.942], [2.139, 0.396, 17.179], [3.853, 8.382, 13.04], [4.445, 2.461, 17.905], [3.325, 1.708, 16.688], [0.342, 0.89, 12.329], [5.328, 6.701, 11.698], [6.105, 9.618, 14.505], [4.27, 10.14, 18.981], [5.965, 1.569, 14.673], [4.446, 7.925, 15.676]]}, "run_times": ["melt and quench of 2 cells with the learned potential PET-MAD, 64 runs (165 atoms): 2,112 to 6,407 s each on 4 vCPUs (AMD EPYC, Intel Xeon).", "r²SCAN relaxation, 128 runs (165 atoms): 99 to 1,020 s each on 16 vCPUs (AMD EPYC, Intel Xeon).", "HSE06 single point, 3 runs (165 atoms): 383 to 416 s each on 16 vCPUs (AMD EPYC)."]}